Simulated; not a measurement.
{"reaction": "ZnEt2(NHMe2) → ZnEt2 + HNMe2", "what": "Loss of NHMe2 from (dimethylamine)diethylzinc as a neutral molecule, in the gas", "ligands": {"Et": "ethyl", "NHMe2": "dimethylamine"}, "about": "Each species is calculated as one uncharged molecule in vacuum, in its lowest form found, whatever its form in a real solid, liquid or vapour. Molecules are chosen to fill series, and some have never been made.", "series": ["Loss of L from ZnEt2L as a neutral molecule, in the gas", "Loss of NHMe2 from Zn(NHMe2)Z2 as a neutral molecule, in the gas"], "method": {"program": "The DFT code, in Gaussian basis sets, with all electrons and scalar relativity (X2C).", "structures": "Shapes, conformers and spins were searched with the learned potential OrbMol-v2. The lowest few of each spin were then relaxed in PBE0-D3(BJ), which also gave the harmonic vibrations. That used x2c-TZVPPall on C and H, and the energies' basis on other atoms.", "energies": "Single points on those structures, each with a search for lower electronic states, in x2c-TZVPPall (quadruple zeta from K on) with added diffuse functions, and with no counterpoise correction. Open shells are unrestricted, and so is a singlet where that lowers it. Each species has the spin that is lowest in ωB97M-V, which is the main method. ωB97M(2) is a double hybrid.", "CCSD(T)": "On restricted Hartree–Fock orbitals, in x2c-TZVPPall, plus MP2's change on going to x2c-QZVPPall with added diffuse functions. Hf to Hg instead have cc-pwCVTZ-PP and cc-pwCVQZ-PP, with core potentials. The valence is correlated, with any shells just under it, and the rest is frozen. It isn't extrapolated to a complete basis.", "thermal_terms": "An ideal gas at 1 bar, of rigid rotors with PBE0-D3(BJ)'s unscaled harmonic vibrations. The entropy of modes under about 100 cm⁻¹ is damped by Grimme's formula. Only one conformer counts, so entropies and free energies of floppy molecules are rough. All the methods share these terms, and the spin–orbit shift.", "charges_and_bond_orders": "Intrinsic charges and spin populations come from the DFT code's own form of intrinsic atomic orbitals, and bond orders are Wiberg–Mayer indices in similar orbitals.", "spin_orbit_coupling": "Only degenerate radicals' first-order lowering is counted, from their PBE0 orbitals, or for a free atom from the DFT code's built-in PBE atom."}, "check_against_measurements": "This reaction counts as unchecked, as the check had too few cases like it. On 25 measured binding enthalpies of neutral ligands (mostly CO on transition metals, and amines and ethers on group 13), ωB97M-V is off by a mean of 13 kJ/mol (12%), and misses the marks that were set beforehand.", "check_of_the_search": "Of 139 random reactions that were searched again, with 2.5 times the effort and other random starts, 0 of 263 species and 2 of 32 saddles came out over 4 kJ/mol lower. The largest fall in a barrier was 41 kJ/mol (13%). The reaction enthalpies moved by a mean of 0.1 kJ/mol (0.04%). That leaves out 1 whose repeat hadn't ended.", "products_less_reactants": {"enthalpy_at_298_K_kJ_per_mol": {"ωB97M-V": 43.5, "PBE0-D3(BJ)": 41.4, "r²SCAN-D4": 44.5, "ωB97M(2)": 44.9, "CCSD(T)": 49.5}, "agreement": "The 5 values agree on its sign. They span 8 kJ/mol, or 19% of ωB97M-V's.", "its_parts_kJ_per_mol": {"ωB97M-V electronic energy": 49.3, "spin–orbit shift": 0.0, "PBE0-D3(BJ) zero-point energy": -4.9, "heating to 298 K": -0.9}, "PBE0-D3(BJ)_entropy_at_298_K_J_per_mol_K": 161, "ωB97M-V_Gibbs_energy_at_1_bar_kJ_per_mol": {"298 K": -4, "500 K": -39, "700 K": -73}, "D3(BJ)_dispersion's_part_of_PBE0's_value_kJ_per_mol": 16.8}, "the_broken_bond_in_PBE0-D3(BJ)": {"ligand": "NHMe2", "distances_Å": {"Zn–N": 2.324}, "bond_order": 0.09, "relaxed_force_constant_N_per_m": 31, "ligand's_intrinsic_charge_e": 0.03, "ligand's_Bader_charge_e": 0.07, "electronic_energy_to_part_the_unrelaxed_fragments_kJ_per_mol": 61, "their_relaxation_afterwards_kJ_per_mol": {"the rest": -13, "the ligand": -1}}, "ceilings_on_the_rate": {"method": "A rough ceiling, as no path was searched: the equilibrium constant, times the rate at which the two products would rejoin if every collision of hard spheres 5 Å across did so, and at most kT/h. A barrier to rejoining, a change of spin or the need to line up makes the real rate lower, perhaps by powers of ten. It's the forward rate alone, in the high-pressure limit, so a small molecule at a reactor's pressure can be far slower, and a surface far faster. The rates aren't checked against measurements, and an error of 10 kJ/mol changes one 8-fold at 300 °C. The methods share their entropies, whose error can be tenfold too, and isn't in the spread.", "200 °C": {"log10_of_the_rate_per_s": {"ωB97M-V": 13.0, "PBE0-D3(BJ)": 13.0, "r²SCAN-D4": 13.0, "ωB97M(2)": 13.0, "CCSD(T)": 13.0}, "spread_across_methods_in_powers_of_ten": 0.0, "at the cap that kT/h sets": ["ωB97M-V", "PBE0-D3(BJ)", "r²SCAN-D4", "ωB97M(2)"]}, "300 °C": "In every method it's at the cap that kT/h sets, 10^13.1 per s, so the energies don't limit it.", "400 °C": "In every method it's at the cap that kT/h sets, 10^13.1 per s, so the energies don't limit it."}, "species": [{"species": "ZnEt2(NHMe2)", "name": "(dimethylamine)diethylzinc", "formula": "C6H17NZn", "spin": "singlet", "starts_relaxed": {"by the learned potential": 48, "by DFT, until clearly higher": 4}, "in_PBE0-D3(BJ)": {"bonds_to_the_centre": [{"ligand": "Et", "count": 2, "distances_Å": {"Zn–C": 1.966}, "bond_order": 0.51, "relaxed_force_constant_N_per_m": 196, "ligand's_intrinsic_charge_e": -0.62}, {"ligand": "NHMe2", "count": 1, "distances_Å": {"Zn–N": 2.324}, "bond_order": 0.09, "relaxed_force_constant_N_per_m": 31, "ligand's_intrinsic_charge_e": 0.03}], "angles_degrees": {"C–Zn–C": [159], "C–Zn–N": [100, 101]}, "centre's_charge_e": {"intrinsic": 1.21, "Bader": 0.84}, "dipole_moment_D": 3.51, "highest_filled_level_eV": -5.93, "orbital_gap_eV": 5.53, "zero_point_energy_kJ_per_mol": 585.8, "entropy_at_298_K_J_per_mol_K": 487, "strongest_harmonic_infrared_bands_[cm⁻¹,km/mol]": [[888, 147], [3006, 282], [3016, 76], [3060, 72], [3074, 100]], "atoms_Å": "Zn 0.000 0.000 0.000; C 2.926 0.031 0.523; C 1.562 -0.170 1.182; H 3.099 -0.695 -0.275; H 3.011 1.021 0.068; H 3.757 -0.068 1.231; H 1.444 0.549 2.002; H 1.531 -1.156 1.664; C -2.560 0.309 -1.516; C -1.041 0.397 -1.625; H -2.895 -0.697 -1.243; H -2.957 0.996 -0.760; H -3.071 0.556 -2.453; H -0.759 1.400 -1.964; H -0.695 -0.274 -2.421; C -1.643 -2.256 1.290; N -1.659 -0.807 1.413; C -1.530 -0.364 2.791; H -2.411 -2.743 1.903; H -0.667 -2.632 1.603; H -1.797 -2.538 0.247; H -2.518 -0.450 1.015; H -0.549 -0.653 3.169; H -1.600 0.723 2.837; H -2.297 -0.794 3.447"}}, {"species": "ZnEt2", "name": "diethylzinc (DEZ)", "formula": "C4H10Zn", "spin": "singlet", "starts_relaxed": {"by the learned potential": 32, "by DFT, until clearly higher": 2}, "in_PBE0-D3(BJ)": {"bonds_to_the_centre": [{"ligand": "Et", "count": 2, "distances_Å": {"Zn–C": 1.941}, "bond_order": 0.54, "relaxed_force_constant_N_per_m": 216, "ligand's_intrinsic_charge_e": -0.57}], "angles_degrees": {"C–Zn–C": [179]}, "centre's_charge_e": {"intrinsic": 1.14, "Bader": 0.8}, "dipole_moment_D": 0.19, "highest_filled_level_eV": -6.54, "orbital_gap_eV": 6.18, "zero_point_energy_kJ_per_mol": 337.9, "entropy_at_298_K_J_per_mol_K": 377, "strongest_harmonic_infrared_bands_[cm⁻¹,km/mol]": [[576, 42], [637, 30], [3025, 164], [3084, 71], [3103, 85]], "atoms_Å": "Zn 0.000 0.000 0.000; C -0.057 -0.096 -2.931; C 0.087 0.854 -1.741; H -0.003 0.433 -3.888; H 0.727 -0.857 -2.943; H -1.013 -0.626 -2.916; H -0.689 1.626 -1.784; H 1.038 1.394 -1.808; C -1.222 -1.904 1.866; C -0.102 -0.873 1.731; H -1.123 -2.713 1.138; H -1.236 -2.369 2.857; H -2.208 -1.458 1.711; H -0.213 -0.099 2.498; H 0.866 -1.345 1.932"}}, {"species": "HNMe2", "name": "dimethylamine", "formula": "C2H7N", "smiles": "CNC", "spin": "singlet"}], "run_times": ["search over shapes, conformers and spins, with the learned potential OrbMol-v2, 3 runs (10 to 25 atoms): 16 to 110 s each on 4 vCPUs (AMD EPYC, Intel Xeon).", "PBE0-D3(BJ) relaxations and vibrations, in the DFT code (25 atoms): 409 s on 8 vCPUs (AMD EPYC).", "single points in four functionals, with PBE0's charges and bond orders, in the DFT code (25 atoms): 129 s on 8 vCPUs (AMD EPYC).", "PBE0-D3(BJ) relaxations and vibrations, in the DFT code, 2 runs (10 to 15 atoms): 17 to 100 s each on 4 vCPUs (AMD EPYC).", "single points in four functionals, with PBE0's charges and bond orders, in the DFT code, 2 runs (10 to 15 atoms): 28 to 84 s each on 4 vCPUs (AMD EPYC).", "CCSD(T) in a triple-zeta basis, and MP2 in a quadruple-zeta one, in the DFT code (25 atoms): 26 s on one H200.", "CCSD(T) in a triple-zeta basis, and MP2 in a quadruple-zeta one, in the DFT code (15 atoms): 62 s on 16 vCPUs (AMD EPYC).", "CCSD(T) in a triple-zeta basis, and MP2 in a quadruple-zeta one, in the DFT code (10 atoms): 11 s on 8 vCPUs (AMD EPYC).", "PBE0-D3(BJ) single points of the two unrelaxed fragments, in the DFT code (15 atoms): 9 s on 8 vCPUs (AMD EPYC)."]}